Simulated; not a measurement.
{"formula": "MnAu2Cl8", "space_group": "C2/c", "property": "electric field gradients and quadrupole couplings", "method": {"name": "r²SCAN+U+rVV10 (U = 1.7 eV on Mn)", "program": "dft", "known_error": "These runs use the DFT code's usual PAW data, as the ground state did."}, "notes": ["The gradients are for atoms at rest. Vzz is the tensor's principal value of largest size. A coupling is the size of eQVzz/h, for the isotope's tabulated quadrupole moment Q (Stone, IAEA, INDC(NDS)-0833, 2021). A site's number counts its element's sites in the structure's order.", "Spin–orbit coupling is left out, which can move the gradients at and beside Au. In our tests it moved some heavy elements' by next to nothing, and Bi's in Bi₂Se₃ by over half.", "The gradients are those of the magnetic state, whose order, uneven filling of the orbitals or slight distortion can give a site a gradient or an asymmetry that the structure's symmetry forbids. Where it makes a site's atoms differ, the largest is given. An NQR line leaves out the hyperfine field of that order, which would split it.", "The remaining notes are on the crystal's structure and ground state.", "In our tests on five chlorides and bromides, the gap in r²SCAN with a U was up to 1.5 eV too narrow.", "r²SCAN+U+rVV10 can choose the wrong magnetic order, or give one to a crystal that really has none."], "caution": "Some of these results are doubtful; see the notes after them.", "values": {"sites": {"Mn": {"Vzz_1e21_V_per_m2": 0.33, "asymmetry": 0.7, "isotope": "55Mn", "quadrupole_coupling_size_MHz": 2.67, "highest_NQR_line_MHz": 0.743}, "Au": {"Vzz_1e21_V_per_m2": -3.54, "asymmetry": 0.92, "Vzz_axis": "at 77° to its shortest bond (to Cl)", "isotope": "197Au", "quadrupole_coupling_size_MHz": 46.9, "highest_NQR_line_MHz": 26.6}, "Cl1": {"Vzz_1e21_V_per_m2": 23.1, "asymmetry": 0.37, "isotope": "35Cl", "quadrupole_coupling_size_MHz": 45.6, "highest_NQR_line_MHz": 23.3}, "Cl2": {"Vzz_1e21_V_per_m2": 25.9, "asymmetry": 0.45, "isotope": "35Cl", "quadrupole_coupling_size_MHz": 51.1, "highest_NQR_line_MHz": 26.4}, "Cl3": {"Vzz_1e21_V_per_m2": 26.3, "asymmetry": 0.38, "isotope": "35Cl", "quadrupole_coupling_size_MHz": 52.0, "highest_NQR_line_MHz": 26.6}, "Cl4": {"Vzz_1e21_V_per_m2": 32.8, "asymmetry": 0.05, "isotope": "35Cl", "quadrupole_coupling_size_MHz": 64.8, "highest_NQR_line_MHz": 32.4}}}, "structure": {"cell": {"a": 16.718, "b": 7.289, "c": 12.668, "beta": 133.81}, "sites": [["Mn", "4e", 0, 0.0104, 0.25], ["Au", "8f", 0.1324, 0.1535, 0.1403], ["Cl", "8f", 0.0308, 0.2421, 0.4243], ["Cl", "8f", 0.0637, 0.2596, 0.9188], ["Cl", "8f", 0.1965, 0.0476, 0.359], ["Cl", "8f", 0.2101, 0.4438, 0.7977]], "relaxed_in": "r²SCAN+U+rVV10 (U = 1.7 eV on Mn)", "starting_structure": "a guess, made by putting other elements into another crystal's structure, and relaxing or resizing it with learned potentials"}, "ground_state": {"method": "r²SCAN+U+rVV10", "program": "dft", "energy_above_hull_meV_per_atom": 0, "magnetic_order": "antiferromagnetic", "kind_of_order_is_decided_in_this_method": false}, "notes_on_the_results": {"notes": ["By Löwdin's projections in the DFT code, Au's d orbitals hold 9.24 electrons, and dxy + dx²−y² − (dxz + dyz)/2 − dz² is −0.56, with z along the axis of Vzz. These counts move charge from anions to cations, so they compare only between sites with like neighbours, and to about 0.03 electron. A positive imbalance makes Vzz more positive, but uneven p orbitals, which aren't counted, often outweigh it.", "The gradient at Au is less sure than the known error says. Those of linear gold(I) were 11 to 38% too small, and those of square-planar gold(III) up to 1.9 mm/s off, most of all where the measured one is near zero.", "Where the asymmetry is near 1, Vzz's sign and axis say little.", "The remaining notes are on the crystal's structure and ground state.", "The magnetic order is undecided, since the lowest states are too close to rank with confidence."]}, "run_times": {"this_property": ["r²SCAN+U+rVV10 single point with electric field gradients (22 atoms, 72 k-points, spin-polarised): 52 s on 16 vCPUs (Intel Xeon).", "r²SCAN+U+rVV10 single point (22 atoms, 72 k-points, spin-polarised): 2.6 min on 16 vCPUs (Intel Xeon).", "Together these used 56 vCPU-minutes."]}}